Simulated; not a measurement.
{"formula": "Cu", "space_group": "Fm-3m", "property": "the elastic constants, and the bulk, shear and Young's moduli", "method": {"name": "small strains, starting from the crystal as relaxed in rev-vdW-DF2", "program": "VASP 6.6.1", "run_in": "rev-vdW-DF2", "as_run": ["VASP strained the relaxed crystal, in rev-vdW-DF2."], "in_general": "The cell is strained slightly along each independent direction, its atoms are relaxed, and the elastic constants are read from the stresses, in the ground state's own method and magnetic order. The moduli are Hill's means for a dense polycrystal at 0 K. They say how a perfect crystal gives at first, and nothing of when it yields or breaks. Our DFT code, VASP or ABINIT gives the forces and stresses, and our own scripts fit the constants to them. Outside our DFT code they also relax the atoms, and they correct VASP's stress for its cutoff."}, "notes": ["VASP strained the relaxed crystal, in rev-vdW-DF2."], "structure": {"cell": {"a": 3.608}, "sites": [["Cu", "4a", 0, 0, 0]], "relaxed_in": "rev-vdW-DF2", "starting_structure": "a measured one from the Crystallography Open Database"}, "values": {"bulk_modulus_in_GPa": 148, "shear_modulus_in_GPa": 52, "Young's_modulus_in_GPa": 140}, "notes_on_the_results": {"notes": ["Elastic constants in GPa (atoms relaxed under strains of about 2%): C₁₁ = 185, C₁₂ = 130, C₄₄ = 79.8.", "A polycrystal, by Hill's mean: bulk modulus 148 GPa, shear modulus 52.0 GPa, Young's modulus 140 GPa, Poisson's ratio 0.34."]}, "run_times": {"this_calculation": ["The learned potential PET-OMat, finite-difference Hessian to precondition DFT's relaxation, 2 runs (1 atom): 1 s each on 4 vCPUs (AMD EPYC).", "VASP, rev-vdW-DF2 relaxation in a fixed cell for the elastic constants, 2 runs (1 atom, 32×32×32 k-mesh, 1 step): 95 to 96 s each on 16 vCPUs.", "Together these used 51 vCPU-minutes."]}}